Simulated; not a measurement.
{"material": "amorphous SiO₂/largely crystalline HfO₂ with an oxide layer of 75% Li and 25% Pb", "family": "dipole layers between amorphous silica and largely crystalline hafnia", "design": {"dopant": "Li", "codopant": "Pb", "share": 25}, "added_cations_1e14_per_cm2": {"Li": 5.44, "Pb": 1.81}, "method": "Learned potentials made this structure. NEP89 quenched the two films, and PET-MAD relaxed them, and then, with every mass set to 25 u, melted the middle of the stack at 5000 K, held it at 3200 K for 4.5 ps, cooled it to 1400 K in 9 ps and then to 100 K, and relaxed it. r²SCAN at 500 eV (PAW, Γ point, dipole correction) then relaxed it for up to 12 steps, towards 0.12 eV/Å. Atoms tagged 0 stayed where the potentials put them, and those tagged 2 moved as one body. The undoped stacks' and crystalline oxides' values were calculated beforehand in the DFT code, with the same PAW files. A threshold shift is the vacuum step of a blank, which is the same stack with a layer of HfO₂, less this stack's.", "check_against_measurements": "This method missed its check: for six elements, differences between mean shifts were 0.32 V off, where 0.25 was allowed and predicting no change gives 0.44. That supports a large change's direction, and not its size. The other quantities are unchecked. No measured shift was compared for Li. No measured shift was compared for Pb.", "limits": "There is no silicon channel, gate metal or fixed charge, and the layer was put at the interface by hand. The potentials have no explicit long-range electrostatics. PET-MAD's energies favour large dipoles more than r²SCAN's do, so it probably exaggerates differences between layers. The slab's free faces can set its gap. The melt's height is fixed by an assumed volume for each oxide, which the added thickness mostly repeats.", "note": "This is one small glass. Its step scatters from glass to glass by 0.6 to 1.2 V, depending on the layer, so only the mean of many is a prediction. A state's shares are as the DFT code divides it among the atoms, and another division would give other shares.", "zero_of_the_shifts": "The blank only adds HfO₂ to HfO₂, which should shift nothing, yet its vacuum step lies 0.26 ± 0.05 V from that of the stack with no layer, for an unknown cause. So the zero of these shifts is unsure by about that much, and those from the blank were mostly more negative than the measured ones.", "threshold_shift_of_all_cells_V": {"mean": -0.996, "standard_error": 0.079, "cells": 126, "mean_from_the_stack_with_no_layer": -0.726}, "r2SCAN": {"vacuum_step_hafnia_less_silica_eV": -2.287, "slab_gap_eV": 1.607, "highest_filled_state_shares": {"O": 0.93, "Si": 0.07, "Hf": 0.0, "Pb": 0.0, "Li": 0.0}, "lowest_empty_state_shares": {"O": 0.4, "Si": 0.0, "Hf": 0.6, "Pb": 0.0, "Li": 0.0}, "threshold_shift_V": 0.864, "largest_force_left_eV_per_angstrom": 0.056, "dopants": {"Li": {"effective_coordination_number": 2.93, "oxygen_bond_angstrom": 1.98, "share_of_its_oxygens_on_Si": 0.8, "share_of_its_oxygens_on_Hf": 0.45}, "Pb": {"effective_coordination_number": 3.55, "oxygen_bond_angstrom": 2.363, "share_of_its_oxygens_on_Si": 1.0, "share_of_its_oxygens_on_Hf": 0.14}}, "Si_O_Si_bridges": 37, "oxygens_on_one_Si": 22, "O_O_bonds": 0}, "structure_from_the_learned_potentials": {"cell_angstrom": [10.5, 10.5, 28.0], "elements": "O O Si O O O O O O Si Si O Si Si Si O O O Si O O O Si O O O Si Si O O Si O O O Si O Si O O Si O O O O O Si O Si O Si Si O O Si Si Si O O O O O Si O O O O Si Si O O O O Hf Hf O Hf O O Hf O Hf O O Hf Hf O Hf O Hf O O O O O O Hf O O O O O Hf O Hf O O Hf Hf O O Hf O O O O O O O O O Hf O O O O Hf O O Hf Hf Hf O O Hf O Hf Hf O O O O O Hf O Pb Li Li O Li Li Pb O O Li O O Li", "tags": "1000010001111101010001000001111010010001110111011001110010010001001010101112121211112221212222111111221111212121222121221211221211112222222211221111111111111", "positions_angstrom": [[5.4, 4.519, 10.213], [2.27, 1.735, 8.389], [4.449, 5.534, 6.192], [8.019, 7.15, 5.199], [8.524, 3.012, 6.424], [2.311, 4.285, 10.337], [5.318, 6.712, 5.451], [0.569, 9.319, 8.639], [6.514, 10.289, 7.689], [3.11, 0.913, 9.572], [3.671, 9.263, 12.87], [5.63, 8.523, 9.541], [8.797, 4.807, 15.393], [2.544, 1.418, 13.669], [6.81, 8.898, 8.507], [0.071, 3.35, 11.244], [5.598, 1.404, 5.826], [8.322, 9.042, 9.146], [6.651, 0.181, 6.091], [6.735, 7.722, 7.397], [9.37, 0.597, 7.843], [3.576, 8.828, 11.285], [8.494, 4.187, 7.536], [1.124, 5.967, 8.315], [9.398, 8.479, 6.89], [2.342, 7.92, 7.168], [1.857, 1.486, 6.801], [1.671, 3.031, 11.276], [4.512, 1.254, 10.116], [5.124, 8.792, 13.42], [10.095, 0.802, 14.149], [7.057, 4.287, 8.236], [10.069, 5.826, 15.735], [2.818, 5.676, 6.098], [5.484, 4.293, 8.581], [2.95, 8.412, 19.318], [4.62, 2.615, 6.324], [8.17, 0.663, 5.654], [8.886, 5.684, 7.12], [4.451, 7.804, 10.392], [2.43, 8.532, 13.569], [10.204, 1.906, 15.311], [1.88, 10.378, 6.57], [3.381, 6.764, 9.708], [2.222, 2.844, 12.854], [2.01, 5.856, 9.826], [4.791, 5.529, 7.787], [2.939, 7.193, 18.231], [7.028, 10.318, 15.578], [1.972, 9.331, 7.803], [1.638, 6.504, 6.848], [1.143, 0.546, 13.675], [3.62, 0.395, 13.032], [5.978, 5.371, 11.499], [9.27, 1.555, 6.52], [6.573, 7.714, 5.777], [1.014, 6.509, 10.897], [0.367, 1.914, 6.242], [4.869, 4.063, 5.592], [9.75, 9.868, 14.884], [4.868, 2.918, 7.926], [9.285, 6.987, 6.238], [3.149, 9.836, 8.795], [5.633, 5.151, 13.104], [9.59, 3.572, 8.564], [6.321, 9.27, 5.304], [8.254, 9.269, 15.252], [9.541, 9.507, 8.146], [1.91, 1.512, 10.685], [3.066, 2.214, 6.004], [7.565, 5.601, 11.501], [0.346, 6.641, 5.846], [5.096, 3.962, 18.567], [8.365, 4.323, 18.641], [1.419, 3.017, 17.082], [3.096, 0.677, 21.264], [6.465, 0.31, 19.05], [8.346, 9.769, 20.785], [4.833, 9.337, 18.735], [6.595, 7.364, 22.798], [10.213, 1.777, 17.32], [8.452, 0.74, 17.433], [10.431, 5.655, 18.908], [6.438, 1.146, 17.183], [10.096, 5.924, 21.275], [3.092, 4.55, 22.749], [8.349, 3.26, 22.371], [7.936, 8.235, 14.053], [4.847, 8.512, 22.369], [6.669, 8.376, 18.474], [1.347, 7.041, 20.983], [4.845, 1.795, 20.978], [4.846, 7.043, 20.98], [3.094, 9.801, 22.732], [5.325, 6.904, 11.458], [8.375, 9.582, 18.637], [2.977, 1.766, 15.178], [4.722, 10.429, 17.043], [10.065, 8.458, 18.832], [10.21, 0.441, 19.152], [10.094, 7.363, 22.798], [3.096, 5.924, 21.275], [3.078, 0.412, 19.053], [1.387, 4.12, 18.764], [4.943, 2.48, 16.988], [10.079, 3.113, 18.913], [6.595, 5.927, 21.272], [3.067, 1.646, 17.214], [10.1, 2.11, 22.792], [9.23, 4.087, 14.023], [8.346, 8.514, 22.37], [8.271, 6.127, 17.722], [8.351, 4.519, 20.792], [1.35, 1.794, 20.973], [1.342, 9.766, 20.785], [6.879, 2.938, 18.493], [6.598, 9.806, 22.741], [4.417, 7.524, 17.683], [4.851, 9.767, 20.786], [10.101, 4.553, 22.749], [1.301, 9.632, 18.722], [3.096, 2.107, 22.798], [6.469, 5.465, 19.168], [5.132, 5.067, 16.949], [4.842, 4.517, 20.792], [4.845, 3.26, 22.373], [5.723, 7.542, 15.512], [6.596, 4.553, 22.743], [6.35, 6.642, 17.164], [6.302, 7.17, 13.706], [10.043, 6.978, 17.36], [2.857, 5.74, 18.945], [8.345, 7.043, 20.981], [10.098, 0.675, 21.265], [6.596, 2.113, 22.794], [1.346, 8.51, 22.369], [6.596, 0.678, 21.266], [3.098, 7.361, 22.801], [10.095, 9.804, 22.74], [8.347, 1.794, 20.978], [1.302, 0.35, 17.104], [3.213, 3.128, 18.801], [1.349, 3.259, 22.371], [1.346, 4.515, 20.79], [8.435, 3.006, 12.232], [1.242, 9.315, 14.651], [1.588, 7.724, 12.128], [7.334, 5.558, 15.319], [0.115, 2.279, 9.34], [5.305, 9.426, 15.289], [9.482, 5.5, 10.125], [1.622, 7.626, 17.356], [9.076, 1.08, 12.99], [5.591, 4.567, 15.031], [8.654, 8.507, 16.687], [8.798, 3.71, 16.68], [0.506, 3.522, 14.582]]}, "structure_after_r2SCAN": {"cell_angstrom": [10.5, 10.5, 28.0], "elements": "O O Si O O O O O O Si Si O Si Si Si O O O Si O O O Si O O O Si Si O O Si O O O Si O Si O O Si O O O O O Si O Si O Si Si O O Si Si Si O O O O O Si O O O O Si Si O O O O Hf Hf O Hf O O Hf O Hf O O Hf Hf O Hf O Hf O O O O O O Hf O O O O O Hf O Hf O O Hf Hf O O Hf O O O O O O O O O Hf O O O O Hf O O Hf Hf Hf O O Hf O Hf Hf O O O O O Hf O Pb Li Li O Li Li Pb O O Li O O Li", "tags": "1000010001111101010001000001111010010001110111011001110010010001001010101112121211112221212222111111221111212121222121221211221211112222222211221111111111111", "positions_angstrom": [[5.37, 4.4, 10.195], [2.27, 1.735, 8.389], [4.449, 5.534, 6.192], [8.019, 7.15, 5.199], [8.524, 3.012, 6.424], [2.309, 4.248, 10.26], [5.318, 6.712, 5.451], [0.569, 9.319, 8.639], [6.514, 10.289, 7.689], [3.16, 0.899, 9.552], [3.826, 9.236, 12.76], [5.627, 8.501, 9.539], [8.73, 4.464, 15.044], [2.598, 1.292, 13.408], [6.81, 8.898, 8.507], [0.092, 3.295, 11.215], [5.598, 1.404, 5.826], [8.32, 9.042, 9.146], [6.651, 0.181, 6.091], [6.735, 7.722, 7.397], [9.37, 0.597, 7.843], [3.495, 8.708, 11.229], [8.494, 4.187, 7.536], [1.124, 5.967, 8.315], [9.398, 8.479, 6.89], [2.342, 7.92, 7.168], [1.857, 1.486, 6.801], [1.698, 2.988, 11.184], [4.55, 1.239, 10.088], [5.331, 8.767, 13.139], [10.169, 0.599, 13.778], [7.057, 4.287, 8.236], [10.071, 5.394, 15.394], [2.818, 5.676, 6.098], [5.484, 4.293, 8.581], [2.995, 8.039, 18.976], [4.62, 2.615, 6.324], [8.17, 0.663, 5.654], [8.886, 5.684, 7.12], [4.414, 7.749, 10.308], [2.687, 8.553, 13.652], [10.267, 1.727, 14.93], [1.88, 10.378, 6.57], [3.357, 6.73, 9.594], [2.241, 2.802, 12.764], [2.003, 5.832, 9.785], [4.791, 5.529, 7.787], [2.989, 6.837, 17.87], [7.132, 10.078, 15.272], [1.972, 9.331, 7.803], [1.638, 6.504, 6.848], [1.218, 0.394, 13.314], [3.748, 0.371, 12.757], [5.845, 5.249, 11.481], [9.27, 1.555, 6.52], [6.573, 7.714, 5.777], [1.052, 6.454, 10.916], [0.367, 1.914, 6.242], [4.869, 4.063, 5.592], [9.83, 9.713, 14.592], [4.868, 2.918, 7.926], [9.285, 6.987, 6.238], [3.149, 9.836, 8.795], [5.379, 4.984, 13.004], [9.59, 3.572, 8.564], [6.321, 9.27, 5.304], [8.362, 9.043, 14.921], [9.541, 9.507, 8.146], [1.927, 1.459, 10.648], [3.066, 2.214, 6.004], [7.405, 5.655, 11.67], [0.346, 6.641, 5.846], [5.125, 3.647, 18.228], [8.393, 3.979, 18.269], [1.479, 2.611, 16.798], [3.143, 0.294, 20.905], [6.509, -0.046, 18.716], [8.392, 9.386, 20.426], [4.884, 8.991, 18.37], [6.641, 6.981, 22.44], [10.281, 1.413, 16.921], [8.51, 0.434, 17.157], [10.473, 5.294, 18.543], [6.51, 0.864, 16.875], [10.142, 5.542, 20.916], [3.138, 4.168, 22.39], [8.396, 2.877, 22.013], [8.072, 8.026, 13.71], [4.894, 8.129, 22.01], [6.727, 8.042, 18.114], [1.394, 6.658, 20.624], [4.891, 1.412, 20.62], [4.893, 6.66, 20.622], [3.14, 9.418, 22.373], [5.214, 6.787, 11.366], [8.432, 9.227, 18.275], [3.008, 1.48, 14.944], [4.792, 10.128, 16.716], [10.104, 8.082, 18.486], [10.303, 0.073, 18.797], [10.141, 6.98, 22.439], [3.142, 5.541, 20.916], [3.111, 0.034, 18.709], [1.414, 3.762, 18.415], [4.992, 2.171, 16.694], [10.092, 2.755, 18.505], [6.642, 5.544, 20.914], [3.146, 1.306, 16.927], [10.146, 1.727, 22.433], [9.054, 3.769, 13.639], [8.392, 8.132, 22.011], [8.322, 5.819, 17.403], [8.397, 4.136, 20.434], [1.396, 1.412, 20.614], [1.388, 9.383, 20.426], [6.898, 2.596, 18.225], [6.645, 9.424, 22.382], [4.459, 7.194, 17.322], [4.898, 9.384, 20.427], [10.147, 4.17, 22.391], [1.339, 9.24, 18.359], [3.142, 1.724, 22.44], [6.516, 5.125, 18.826], [5.156, 4.762, 16.615], [4.888, 4.134, 20.434], [4.892, 2.877, 22.015], [5.858, 7.381, 15.223], [6.643, 4.17, 22.384], [6.4, 6.321, 16.788], [6.398, 7.034, 13.382], [10.082, 6.623, 16.972], [2.91, 5.383, 18.586], [8.391, 6.66, 20.622], [10.144, 0.292, 20.907], [6.642, 1.73, 22.436], [1.393, 8.127, 22.011], [6.642, 0.295, 20.908], [3.145, 6.978, 22.442], [10.142, 9.422, 22.382], [8.394, 1.411, 20.62], [1.359, -0.07, 16.702], [3.256, 2.783, 18.506], [1.395, 2.876, 22.012], [1.393, 4.132, 20.431], [8.338, 2.65, 11.848], [1.517, 9.41, 14.769], [1.793, 7.744, 12.103], [7.332, 5.32, 15.014], [0.198, 2.256, 9.197], [5.399, 9.191, 15.036], [9.516, 5.382, 10.295], [1.663, 7.25, 17.005], [9.142, 0.825, 12.606], [5.506, 4.348, 14.734], [8.77, 8.224, 16.323], [8.656, 3.358, 16.307], [0.422, 3.394, 13.935]]}, "run_times": ["melt and quench of 2 cells with the learned potential PET-MAD, 64 runs (157 atoms): 3,296 to 5,521 s each on 4 vCPUs (AMD EPYC, Intel Xeon).", "r²SCAN relaxation, 126 runs (157 atoms): 100 to 691 s each on 16 vCPUs (AMD EPYC, Intel Xeon).", "HSE06 single point, 4 runs (157 atoms): 333 to 671 s each on 16 vCPUs (AMD EPYC, Intel Xeon)."]}